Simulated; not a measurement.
{"formula": "Ba2MgRh", "space_group": "R3m", "property": "electric field gradients and quadrupole couplings", "method": {"name": "r²SCAN+rVV10", "program": "dft", "known_error": "These runs use the DFT code's usual PAW data, as the ground state did."}, "notes": ["The gradients are for atoms at rest. Vzz is the tensor's principal value of largest size. A coupling is the size of eQVzz/h, for the isotope's tabulated quadrupole moment Q (Stone, IAEA, INDC(NDS)-0833, 2021). A site's number counts its element's sites in the structure's order.", "The gradients are those of the magnetic state, whose order, uneven filling of the orbitals or slight distortion can give a site a gradient or an asymmetry that the structure's symmetry forbids. Where it makes a site's atoms differ, the largest is given. An NQR line leaves out the hyperfine field of that order, which would split it.", "The remaining notes are on the crystal's structure and ground state.", "r²SCAN+rVV10 can give a metal moments that are too large, or that the real one lacks, and can choose the wrong order."], "caution": "Some of these results are doubtful; see the notes after them.", "structure": {"cell": {"a": 4.582, "c": 25.166}, "sites": [["Ba", "3a", 0, 0, 0], ["Ba", "3a", 0, 0, 0.1723], ["Mg", "3a", 0, 0, 0.4196], ["Rh", "3a", 0, 0, 0.7534]], "relaxed_in": "r²SCAN+rVV10", "starting_structure": "a calculated one from the Alexandria database"}, "values": {"sites": {"Ba1": {"Vzz_1e21_V_per_m2": 0.55, "asymmetry": 0.0, "isotope": "137Ba", "quadrupole_coupling_size_MHz": 3.13, "highest_NQR_line_MHz": 1.56}, "Ba2": {"Vzz_1e21_V_per_m2": -0.64, "asymmetry": 0.0, "isotope": "137Ba", "quadrupole_coupling_size_MHz": 3.65, "highest_NQR_line_MHz": 1.82}, "Mg": {"Vzz_1e21_V_per_m2": 2.18, "asymmetry": 0.0, "Vzz_axis": "along c", "isotope": "25Mg", "quadrupole_coupling_size_MHz": 10.5, "highest_NQR_line_MHz": 3.14}, "Rh": {"Vzz_1e21_V_per_m2": 3.44, "asymmetry": 0.0}}}, "ground_state": {"method": "r²SCAN+rVV10", "program": "dft", "energy_above_hull_meV_per_atom": 88, "magnetic_order": "ferromagnetic", "kind_of_order_is_decided_in_this_method": false}, "notes_on_the_results": {"notes": ["At Ba1, Ba2 and Rh, a coarser mesh of k-points may change the gradient by up to a quarter, or by 0.04 × 10²¹ V/m² where it is small.", "The remaining notes are on the crystal's structure and ground state.", "The magnetic order is undecided, since no order with opposed spins was tried."]}, "run_times": {"this_property": ["r²SCAN+rVV10 single point with electric field gradients (4 atoms, 8,000 k-points, spin-polarised): 1.9 min on 16 vCPUs (Intel Xeon).", "r²SCAN+rVV10 single point with electric field gradients on a coarser k-mesh as a check (4 atoms, 2,916 k-points, spin-polarised): 6.4 min on 4 vCPUs (Intel Xeon).", "Together these used 56 vCPU-minutes."]}}